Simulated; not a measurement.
{"material": "amorphous SiO₂/largely crystalline HfO₂ with an oxide layer of 75% Be and 25% Ga", "family": "dipole layers between amorphous silica and largely crystalline hafnia", "design": {"dopant": "Ga", "codopant": "Be", "share": 75}, "added_cations_1e14_per_cm2": {"Be": 5.44, "Ga": 1.81}, "method": "Learned potentials made this structure. NEP89 quenched the two films, and PET-MAD relaxed them, and then, with every mass set to 25 u, melted the middle of the stack at 5000 K, held it at 3200 K for 4.5 ps, cooled it to 1400 K in 9 ps and then to 100 K, and relaxed it. r²SCAN at 500 eV (PAW, Γ point, dipole correction) then relaxed it for up to 12 steps, towards 0.12 eV/Å. Atoms tagged 0 stayed where the potentials put them, and those tagged 2 moved as one body. The undoped stacks' and crystalline oxides' values were calculated beforehand in the DFT code, with the same PAW files. A threshold shift is the vacuum step of a blank, which is the same stack with a layer of HfO₂, less this stack's.", "check_against_measurements": "This method missed its check: for six elements, differences between mean shifts were 0.32 V off, where 0.25 was allowed and predicting no change gives 0.44. That supports a large change's direction, and not its size. The other quantities are unchecked. No measured shift was compared for Be. No measured shift was compared for Ga.", "limits": "There is no silicon channel, gate metal or fixed charge, and the layer was put at the interface by hand. The potentials have no explicit long-range electrostatics. PET-MAD's energies favour large dipoles more than r²SCAN's do, so it probably exaggerates differences between layers. The slab's free faces can set its gap. The melt's height is fixed by an assumed volume for each oxide, which the added thickness mostly repeats.", "note": "This is one small glass. Its step scatters from glass to glass by 0.6 to 1.2 V, depending on the layer, so only the mean of many is a prediction. A state's shares are as the DFT code divides it among the atoms, and another division would give other shares.", "zero_of_the_shifts": "The blank only adds HfO₂ to HfO₂, which should shift nothing, yet its vacuum step lies 0.26 ± 0.05 V from that of the stack with no layer, for an unknown cause. So the zero of these shifts is unsure by about that much, and those from the blank were mostly more negative than the measured ones.", "threshold_shift_of_all_cells_V": {"mean": 0.144, "standard_error": 0.078, "cells": 127, "mean_from_the_stack_with_no_layer": 0.412}, "r2SCAN": {"vacuum_step_hafnia_less_silica_eV": -0.653, "slab_gap_eV": 4.208, "highest_filled_state_shares": {"Si": 0.0, "O": 0.94, "Hf": 0.04, "Be": 0.01, "Ga": 0.0}, "lowest_empty_state_shares": {"Si": 0.01, "O": 0.42, "Hf": 0.55, "Be": 0.01, "Ga": 0.01}, "threshold_shift_V": -0.855, "largest_force_left_eV_per_angstrom": 0.689, "dopants": {"Be": {"effective_coordination_number": 3.17, "oxygen_bond_angstrom": 1.565, "share_of_its_oxygens_on_Si": 0.45, "share_of_its_oxygens_on_Hf": 0.65}, "Ga": {"effective_coordination_number": 4.15, "oxygen_bond_angstrom": 1.863, "share_of_its_oxygens_on_Si": 0.38, "share_of_its_oxygens_on_Hf": 0.75}}, "Si_O_Si_bridges": 43, "oxygens_on_one_Si": 10, "O_O_bonds": 0}, "structure_from_the_learned_potentials": {"cell_angstrom": [10.5, 10.5, 28.0], "elements": "Si O O O O O O Si O Si O O Si O Si Si O O O O O O O Si O Si Si Si O Si O O Si O Si O O O Si Si O O O O O O Si Si O O O O O O Si Si O O O O O Si Si O O O O Si O Si O Si O Hf Hf O Hf Hf Hf O O Hf Hf O O Hf Hf O Hf O O O O O O O Hf O Hf Hf O O O Hf O O O O O O Hf O O Hf O O O Hf O O O Hf O O O Hf O Hf O O O O O O O Hf Hf O Hf Hf O O O O O O O Be O O Ga Be O Ga O O O Be Be Be Be", "tags": "00010101010100010110011010101001110000010110100111100011001011001011111012222121222122121121212221111221221122111111122222211221112121211221211111111111111111111", "positions_angstrom": [[4.192, 7.309, 6.43], [10.113, 2.678, 7.106], [5.676, 0.878, 5.308], [5.772, 3.663, 11.216], [7.445, 2.252, 6.814], [2.279, 6.6, 10.881], [2.158, 2.069, 6.585], [2.379, 0.111, 10.092], [2.629, 6.923, 6.203], [9.818, 3.387, 12.365], [1.363, 6.406, 8.531], [0.422, 3.743, 11.197], [7.486, 5.762, 8.765], [6.693, 7.176, 8.652], [5.198, 10.013, 6.127], [8.441, 0.248, 9.998], [8.448, 8.192, 6.564], [7.721, 5.205, 10.21], [6.971, 8.384, 12.738], [10.499, 6.681, 6.163], [5.989, 3.708, 5.44], [3.099, 3.266, 10.798], [0.06, 7.834, 10.588], [3.377, 1.341, 7.38], [7.525, 0.328, 13.903], [1.363, 6.176, 6.903], [6.947, 10.022, 12.674], [5.959, 2.256, 6.19], [1.069, 9.85, 12.443], [1.162, 3.162, 7.266], [6.44, 9.789, 7.148], [8.288, 3.402, 11.852], [1.457, 7.47, 9.809], [7.351, 0.192, 11.204], [8.837, 1.728, 7.411], [5.156, 6.067, 6.071], [8.263, 9.516, 8.967], [6.666, 4.734, 7.81], [5.213, 7.354, 9.268], [6.932, 6.947, 13.555], [4.788, 8.552, 5.524], [4.305, 2.3, 12.796], [4.732, 6.112, 10.204], [4.737, 2.256, 7.29], [5.285, 10.19, 12.667], [1.644, 3.34, 8.822], [6.424, 5.077, 6.216], [4.013, 0.721, 12.728], [3.445, 0.088, 11.309], [3.879, 5.06, 12.445], [5.666, 6.886, 14.522], [8.926, 6.031, 8.081], [8.643, 1.626, 9.018], [3.774, 10.405, 6.796], [4.283, 3.612, 11.827], [7.135, 4.482, 11.508], [4.245, 7.67, 8.028], [7.83, 5.786, 5.716], [1.989, 9.09, 9.64], [1.404, 4.589, 6.58], [8.316, 6.722, 14.409], [10.342, 8.971, 11.726], [8.938, 6.659, 6.571], [8.978, 0.225, 6.799], [9.791, 10.366, 10.932], [2.813, 1.052, 8.878], [9.494, 8.476, 12.935], [1.587, 2.975, 10.373], [10.197, 1.91, 12.899], [3.767, 6.419, 11.52], [5.215, 8.705, 10.145], [8.029, 9.513, 7.356], [8.468, 9.275, 15.837], [9.633, 1.327, 22.265], [4.385, 9.16, 21.164], [0.886, 7.721, 22.688], [6.134, 1.325, 22.266], [2.594, 5.057, 18.424], [9.633, 6.576, 22.264], [4.541, 9.243, 19.06], [2.635, 8.043, 20.872], [7.883, 9.163, 21.167], [2.634, 6.573, 22.261], [4.131, 6.414, 18.746], [0.88, 5.28, 22.631], [0.884, 3.909, 21.162], [9.599, 5.683, 18.54], [7.879, 5.283, 22.638], [2.722, 10.137, 18.422], [3.104, 8.355, 17.263], [7.885, 2.475, 22.691], [2.687, 5.901, 16.468], [6.134, 2.795, 20.876], [2.837, 3.248, 17.457], [7.885, 7.724, 22.692], [4.383, 7.721, 22.69], [7.882, 3.913, 21.165], [0.606, 3.88, 19.055], [7.741, 0.748, 15.891], [9.364, 2.594, 18.44], [7.625, 9.34, 19.003], [2.634, 2.793, 20.87], [4.382, 2.472, 22.69], [6.102, 0.359, 18.647], [7.879, 0.034, 22.64], [9.622, 0.074, 20.68], [6.322, 10.132, 16.8], [7.717, 6.519, 18.602], [0.886, 2.471, 22.689], [2.629, 0.069, 20.679], [1.174, 7.482, 16.64], [5.678, 7.474, 17.245], [6.023, 4.605, 16.76], [4.164, 7.107, 15.77], [4.945, 2.428, 15.672], [2.408, 0.556, 16.721], [9.655, 1.527, 16.616], [0.884, 9.159, 21.163], [9.632, 8.047, 20.876], [6.129, 0.072, 20.68], [0.88, 0.03, 22.633], [4.384, 3.91, 21.163], [2.63, 5.319, 20.678], [8.127, 4.02, 19.047], [7.666, 2.745, 15.387], [6.134, 6.573, 22.264], [6.128, 5.322, 20.678], [5.953, 5.494, 18.455], [1.047, 6.38, 18.405], [9.606, 7.374, 17.265], [4.384, 0.03, 22.635], [0.226, 6.668, 14.974], [6.135, 8.046, 20.876], [4.489, 3.984, 19.078], [9.621, 5.323, 20.679], [2.983, 2.132, 15.775], [9.889, 3.099, 15.388], [9.633, 2.797, 20.876], [2.634, 1.324, 22.263], [7.652, 8.24, 17.419], [4.383, 5.279, 22.634], [1.068, 9.338, 18.974], [9.652, 4.209, 17.002], [1.3, 2.942, 15.083], [0.625, 9.218, 15.443], [9.796, 4.423, 13.652], [3.032, 0.491, 13.99], [4.005, 2.731, 18.335], [4.11, 7.759, 12.278], [2.879, 8.041, 14.682], [9.596, 8.297, 14.772], [6.194, 3.331, 15.88], [1.299, 1.323, 10.719], [1.931, 9.508, 14.217], [4.321, 1.284, 18.6], [7.612, 1.566, 18.128], [6.881, 5.649, 12.574], [4.362, 7.896, 18.261], [9.639, 5.878, 14.263], [0.327, 0.823, 11.981], [4.721, 8.921, 11.54]]}, "structure_after_r2SCAN": {"cell_angstrom": [10.5, 10.5, 28.0], "elements": "Si O O O O O O Si O Si O O Si O Si Si O O O O O O O Si O Si Si Si O Si O O Si O Si O O O Si Si O O O O O O Si Si O O O O O O Si Si O O O O O Si Si O O O O Si O Si O Si O Hf Hf O Hf Hf Hf O O Hf Hf O O Hf Hf O Hf O O O O O O O Hf O Hf Hf O O O Hf O O O O O O Hf O O Hf O O O Hf O O O Hf O O O Hf O Hf O O O O O O O Hf Hf O Hf Hf O O O O O O O Be O O Ga Be O Ga O O O Be Be Be Be", "tags": "00010101010100010110011010101001110000010110100111100011001011001011111012222121222122121121212221111221221122111111122222211221112121211221211111111111111111111", "positions_angstrom": [[4.192, 7.309, 6.43], [10.113, 2.678, 7.106], [5.676, 0.878, 5.308], [5.881, 3.537, 11.115], [7.445, 2.252, 6.814], [2.358, 6.587, 10.872], [2.158, 2.069, 6.585], [2.409, 0.074, 10.091], [2.629, 6.923, 6.203], [9.927, 3.318, 12.364], [1.363, 6.406, 8.531], [0.559, 3.694, 11.243], [7.486, 5.762, 8.765], [6.693, 7.176, 8.652], [5.198, 10.013, 6.127], [8.47, 0.237, 9.998], [8.448, 8.192, 6.564], [7.78, 5.154, 10.179], [7.032, 8.204, 12.575], [10.499, 6.681, 6.163], [5.989, 3.708, 5.44], [3.214, 3.104, 10.71], [0.114, 7.802, 10.6], [3.377, 1.341, 7.38], [7.652, 0.033, 13.902], [1.363, 6.176, 6.903], [7.048, 9.857, 12.62], [5.959, 2.256, 6.19], [1.157, 9.87, 12.321], [1.162, 3.162, 7.266], [6.44, 9.789, 7.148], [8.416, 3.338, 11.804], [1.504, 7.456, 9.818], [7.376, 0.146, 11.202], [8.837, 1.728, 7.411], [5.156, 6.067, 6.071], [8.263, 9.516, 8.967], [6.666, 4.734, 7.81], [5.213, 7.354, 9.268], [7.087, 6.795, 13.484], [4.788, 8.552, 5.524], [4.471, 2.155, 12.732], [4.759, 6.023, 10.101], [4.737, 2.256, 7.29], [5.373, 10.003, 12.648], [1.644, 3.34, 8.822], [6.424, 5.077, 6.216], [4.131, 0.577, 12.636], [3.535, 0.122, 11.217], [3.935, 4.871, 12.354], [5.916, 6.765, 14.553], [8.926, 6.031, 8.081], [8.643, 1.626, 9.018], [3.774, 10.405, 6.796], [4.398, 3.441, 11.738], [7.224, 4.369, 11.448], [4.245, 7.67, 8.028], [7.83, 5.786, 5.716], [2.039, 9.061, 9.598], [1.404, 4.589, 6.58], [8.506, 6.572, 14.258], [10.439, 8.982, 11.712], [8.938, 6.659, 6.571], [8.978, 0.225, 6.799], [9.806, 10.346, 10.894], [2.813, 1.052, 8.878], [9.577, 8.521, 12.939], [1.669, 2.907, 10.354], [10.268, 1.835, 12.932], [3.841, 6.252, 11.462], [5.238, 8.642, 10.206], [8.029, 9.513, 7.356], [8.699, 8.93, 15.85], [9.774, 0.722, 22.152], [4.526, 8.556, 21.051], [1.028, 7.116, 22.576], [6.275, 0.72, 22.153], [2.743, 4.588, 18.304], [9.774, 5.972, 22.151], [4.703, 8.731, 18.973], [2.776, 7.439, 20.759], [8.024, 8.558, 21.054], [2.776, 5.968, 22.148], [4.251, 5.932, 18.714], [1.022, 4.676, 22.518], [1.025, 3.305, 21.05], [9.672, 5.184, 18.472], [8.02, 4.678, 22.524], [2.983, 9.661, 18.276], [3.325, 7.923, 17.176], [8.026, 1.87, 22.578], [2.797, 5.529, 16.436], [6.276, 2.191, 20.763], [2.964, 2.722, 17.409], [8.027, 7.12, 22.579], [4.525, 7.117, 22.577], [8.024, 3.308, 21.052], [0.754, 3.244, 18.946], [7.917, 0.34, 15.886], [9.576, 2.155, 18.274], [7.751, 8.818, 18.898], [2.776, 2.188, 20.757], [4.523, 1.867, 22.577], [6.295, -0.13, 18.564], [8.02, -0.571, 22.527], [9.763, -0.531, 20.567], [6.455, 9.658, 16.716], [7.822, 6.049, 18.554], [1.028, 1.867, 22.576], [2.771, -0.536, 20.566], [1.218, 7.198, 16.891], [5.798, 6.977, 17.209], [6.244, 4.204, 16.657], [4.277, 6.748, 15.667], [5.178, 2.078, 15.571], [2.79, 0.037, 16.445], [9.889, 1.116, 16.479], [1.026, 8.555, 21.05], [9.774, 7.443, 20.763], [6.271, -0.532, 20.567], [1.022, -0.574, 22.52], [4.525, 3.306, 21.05], [2.772, 4.714, 20.565], [8.272, 3.504, 18.924], [7.885, 2.351, 15.353], [6.276, 5.969, 22.152], [6.269, 4.717, 20.565], [6.085, 5.016, 18.375], [1.137, 5.822, 18.442], [9.7, 6.934, 17.321], [4.526, -0.574, 22.522], [0.369, 6.488, 15.034], [6.276, 7.442, 20.763], [4.655, 3.465, 18.964], [9.763, 4.718, 20.566], [3.241, 1.811, 15.624], [10.109, 2.69, 15.226], [9.775, 2.193, 20.763], [2.776, 0.719, 22.15], [7.762, 7.761, 17.292], [4.525, 4.675, 22.521], [1.287, 8.707, 18.57], [9.841, 3.79, 16.883], [1.548, 2.648, 14.997], [0.835, 8.938, 15.584], [9.935, 4.261, 13.704], [3.177, 0.371, 13.918], [4.145, 2.222, 18.256], [4.343, 7.463, 12.324], [3.248, 7.923, 14.592], [9.887, 8.117, 14.698], [6.443, 2.954, 15.781], [1.311, 1.291, 10.683], [2.356, 9.468, 14.797], [4.474, 0.774, 18.495], [7.804, 1.043, 18.017], [6.914, 5.488, 12.538], [4.541, 7.38, 18.178], [9.794, 5.696, 14.312], [0.43, 0.76, 11.985], [5.029, 8.608, 11.688]]}, "run_times": ["melt and quench of 2 cells with the learned potential PET-MAD, 64 runs (161 atoms): 1,880 to 5,848 s each on 4 vCPUs (AMD EPYC, Intel Xeon).", "r²SCAN relaxation, 127 runs (161 atoms): 128 to 845 s each on 16 vCPUs (AMD EPYC, Intel Xeon).", "HSE06 single point, 4 runs (161 atoms): 317 to 617 s each on 16 vCPUs (AMD EPYC)."]}